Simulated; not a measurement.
{"formula": "Ba2CuCl6", "space_group": "P2_1/c", "property": "refractive index and optical absorption", "method": {"name": "r²SCAN+rVV10 by independent particles, moved to HSE06's gap, without excitons, local fields, phonons or spin–orbit coupling", "program": "dft", "known_error": "We have no test on magnets, and in our tests on 54 other crystals with direct gaps over 1.2 eV, it missed the refractive index measured below the gap by 3% on average."}, "notes": ["The onsets share the error of HSE06's gap. In our tests on 44 magnetic insulators of 3d metals, HSE06 missed the measured gap, mostly an edge of absorption, by 0.7 eV on average, and was usually too wide.", "The remaining notes are on the crystal's structure and ground state.", "Without a U, the gap in r²SCAN+rVV10 of a compound with moments on an open d shell can be several times too narrow.", "r²SCAN+rVV10 can choose the wrong magnetic order, or give one to a crystal that really has none."], "caution": "Some of these results are doubtful; see the notes after them.", "structure": {"cell": {"a": 6.353, "b": 8.17, "c": 11.239, "beta": 123.06}, "sites": [["Ba", "4e", 0.2915, 0.1118, 0.7363], ["Cu", "2a", 0, 0, 0], ["Cl", "4e", 0.1593, 0.0127, 0.2378], ["Cl", "4e", 0.2233, 0.687, 0.0486], ["Cl", "4e", 0.3464, 0.1476, 0.037]], "relaxed_in": "r²SCAN+rVV10", "starting_structure": "a calculated one from the Alexandria database"}, "values": {"refractive_index_at_long_wavelengths": 1.78, "electronic_permittivity": 3.17, "refractive_index_at_589_nm": 1.82, "refractive_index_at_589_nm_by_polarisation": {"along b": 1.78, "at 6° from a": 1.82, "nearly perpendicular to the ab plane": 1.87}, "birefringence_at_long_wavelengths": 0.068, "birefringence_at_589_nm": 0.089, "abbe_number": 21, "onset_of_direct_absorption_at_1_per_μm_eV": 3.03, "onset_above_band_gap_eV": 0.15, "onset_of_direct_absorption_at_10_per_μm_eV": 3.09, "direct_absorption_at_589_nm_per_μm": 0, "efficiency_of_an_ideal_solar_cell_0.5_μm_thick_by_direct_absorption_percent": 2.1}, "ground_state": {"method": "r²SCAN+rVV10", "program": "dft", "energy_above_hull_meV_per_atom": 11, "magnetic_order": "ferromagnetic", "kind_of_order_is_decided_in_this_method": false}, "notes_on_the_results": {"notes": ["Every transition is moved up by 1.82 eV, which makes the least direct gap 2.98 eV, as in HSE06. The band gap in HSE06 is 2.88 eV, and without a phonon or the flip of a spin nothing is absorbed between the two.", "The transition across r²SCAN+rVV10's least direct gap, at Γ, is forbidden or nearly so: its Kane energy 2|p|²/m is under 0.01 eV. No transition at that point up to 3.0 eV higher has a mean Kane energy of 1 eV.", "The polarisations' onsets lie close together: their spread, from where one reaches 1 per μm to where all do, is 0.02 eV.", "Up to 10 eV, the mean ε₂, smoothed by 0.1 eV, has peaks of 0.45 at 3.1 eV, 1.1 at 4.0 eV, 0.65 at 4.7 eV and 1.2 at 6.0 eV.", "Sunlight (AM1.5G) offers 2.6 mA/cm² above the band gap of 2.88 eV, of which a film 500 nm thick on a mirror, with no reflection at its front, absorbs 0.9 by direct transitions. With only the radiative loss of a perfect absorber with that gap, a film's efficiency would be 2.1%. That is as uncertain as the absorption near the edge.", "The shift exceeds the gap that it corrects, so the strength of the absorption near the edge is uncertain. Where that absorption is strong, the index is uncertain too, even at long wavelengths. In a magnet one shift for all transitions is crude, and those within an ion's own shell, which colour many such crystals, are missing.", "The remaining notes are on the crystal's structure and ground state.", "The magnetic order is undecided, since the lowest states are too close to rank with confidence."]}, "run_times": {"this_property": ["HSE06 single point (18 atoms, 16 k-points, spin-polarised): 51 s on 16 vCPUs (Intel Xeon).", "r²SCAN+rVV10 single point with independent-particle optics (18 atoms, 96 k-points, 24-point k-mesh for the optics, 190 bands, k·p interpolation between the k-points, spin-polarised): 1.8 min on 16 vCPUs (Intel Xeon).", "r²SCAN+rVV10 single point with independent-particle optics (18 atoms, 96 k-points, 1 k-point for the optics, 48 empty bands, spin-polarised): 54 s on 16 vCPUs (AMD EPYC).", "Together these used 57 vCPU-minutes."]}}